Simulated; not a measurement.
{"what": "Modifying a surface, as before an etch: added I, on bare Pt(111)", "coverage": "6 I atoms in the cell, which is 7.5 per nm², or 1/2 for each (1×1) cell of the unreconstructed face", "series": "The coverage changes, through 1, 3, 4, 6 and 9 in the cell.", "method": "Plane-wave PAW DFT in our DFT code, with a smooth cutoff centred on 570 eV, a shifted 4×4 mesh, a dipole correction, and Gaussian smearing of 0.2 eV, extrapolated to zero. Slabs and gases were relaxed in r²SCAN+rVV10. RPBE and rev-vdW-DF2 are single points on the r²SCAN+rVV10 structures and lattice, and of those only rev-vdW-DF2 has dispersion. The cell keeps the untreated lattice, so a modified layer can be strained. Energies have no zero-point, thermal or spin–orbit terms, and none is a barrier. Each slab's energy had a search for lower electronic states, spin-polarised ones included. Each gas is the lowest of a few shapes, in each functional's own lowest spin, which needn't be the measured ground state.", "starting_surface": "Pt₆₀, over 80.1 Å². The slab was cut from the bulk crystal, with 5 atomic layers. The lowest 2 are held at the bulk's places.", "search": "Basin hopping with short anneals, on the learned potentials PET-MAD-XS and PET-MAD-S (1.6), which have no spin, tried 10,163 structures, with the added atoms on the surface, in its bonds and beneath it. From the lowest, 200 more were tried on another learned potential. The lowest structures on like materials, at a lower coverage (repeated at other sites) and with other added elements were also tried here, first on a learned potential. The structure shown was missed by this coverage's own search, and made from the lowest with another element in the added one's place. The surface's own atoms could move, but none was added or lost. A structure didn't count if a molecule had come off, if two like added atoms had bonded, if one lay among the held atoms, or if it stood over 6 Å above the starting top. DFT calculated 21 of them and relaxed 7, with PET-MAD-S choosing the optimiser's steps. The lowest in this cell needn't be the real surface's form, nor one that it can reach.", "known_errors": "This kind's check against measurements passed for structures, and missed for energies and levels. In r²SCAN+rVV10, 25 bond lengths of adatoms on metals, Si and Ge were off by a mean 1.3% (0.03 Å), and the commonest site was right in all 30 layers, though for I on Ni(100) the lowest structure was a rebuilt one, and not the measured overlayer. It overbound H, O, Cl and I on metals by a mean 12% of the bond to the free atom (0.41 eV in 14 cases, against a mark of 8%), and by 28% in the four with a halogen. On those 14, rev-vdW-DF2 erred by 12% and RPBE by 5%. They take the lowest calculated coverage, which can be below the measured one. In r²SCAN+rVV10, eight changes of a work function, ionisation energy or electron affinity were off by a mean 38% (0.51 eV, against a mark of 25%), and 11 of 12 measured signs were right. The largest error was 87% (2.6 eV), for O on diamond, where the search found a rebuilt layer that the real surface needn't have. Against nine measured enthalpies of reactions among main-group gases, the bare electronic energies were off by a mean 2% (0.16 eV) in r²SCAN+rVV10, 8% in RPBE, 5% in rev-vdW-DF2 and 2% in HSE06. Against four of tungsten's fluorides, which also lack spin–orbit coupling, r²SCAN+rVV10 overbound by a mean 7% (0.9 eV). Removal energies haven't been checked against measurements, and aren't etch rates. They can jump by several eV between coverages, with how well the hole heals. Of about 1,600 whose remaining atoms another calculation also reached, a fifth were over 10% lower with the rest in its lowest known form. RPBE's removal energies can be far below the others'. In one test each on Si, TiN and HfO₂, relaxing the slabs in RPBE at its own volume raised them by 1, 5 and 19% (up to 0.65 eV), which closed under a fifth of that difference. A second search, twice as hard and from another seed, ended over 0.05 eV a cell above or below the first in 3 of 78 plain overlayers, and in 33 of 76 rebuilt layers. Those 33 differed by a median 3% of the mean reaction energy (0.04 eV), and four by over 10%. On the same structures and one k-point, VASP differed from our DFT code by a mean 0.7% in both 173 reaction energies (0.01 eV) and 100 removal energies (0.03 eV). Lower structures can still have been missed. A rebuilt layer's shift of levels depends on the structure that its search ended in, which all the methods share. In 76 such layers a second search moved it by a mean 22% (0.24 eV) in r²SCAN+rVV10, and by up to 2 eV, with a change of sign. It moved 78 plain overlayers' shifts by a mean 4%, and seven of those by 0.05 to 0.5 eV.", "doubts": ["Some of these results are doubtful; see the notes after them."], "lowest_structure_in_r²SCAN+rVV10": "Back bonds broken in the cell: 9. Added atoms that lie beneath a neighbour: 1. Atoms other than H, N, O, S and halogens that lie over 1.2 Å from the starting places that they best match: 1 Pt (up to 5.4 Å; 1 lifted by over 1.5 Å, and at most 2.8). New bonds among the surface's own atoms: 1 Pt–Pt.", "reaction_energies_eV (negative is downhill)": [{"reaction": "1/2 I₂(g) → I(surface)", "mean_from_the_starting_surface": {"r²SCAN+rVV10": -1.47, "RPBE": -0.68, "rev-vdW-DF2": -1.27}, "methods_on_its_sign": "they agree", "mean_from_4_to_6_in_the_cell": {"r²SCAN+rVV10": -0.64, "RPBE": -0.16, "rev-vdW-DF2": -0.55}}, {"reaction": "I(g) → I(surface)", "mean_from_the_starting_surface": {"r²SCAN+rVV10": -2.51, "RPBE": -1.68, "rev-vdW-DF2": -2.39}, "methods_on_its_sign": "they agree"}, {"reaction": "HI(g) → I(surface) + 1/2 H₂(g)", "mean_from_the_starting_surface": {"r²SCAN+rVV10": -1.42, "RPBE": -0.64, "rev-vdW-DF2": -1.27}, "methods_on_its_sign": "they agree"}], "taking_off_an_atom": {"about": "The energy to take one atom of the surface into the gas, alone or with ligands from within 5 Å. PET-MAD-S ranked up to 12 unlike atoms that have enough within that reach, mostly with only their own and the nearest others, and DFT relaxed what the easiest of those left behind. That had no further search, so each value is an upper bound on its reaction's energy in this cell. A lone atom was taken from a modified site. Bonds and moves are net changes, since a like atom can drop into the hole. Only these products were tried.", "from_this_surface": [{"leaves_as": "PtI(g)", "its_unpaired_electrons_in_r²SCAN+rVV10": 1, "energy_eV": {"r²SCAN+rVV10": 5.05, "RPBE": 3.42, "rev-vdW-DF2": 4.67}, "methods_on_the_sign": "they agree", "bonds_cut": {"Pt–Pt": 1, "Pt–I": 3}, "its_ligands": "It had 1 of its 1 ligand already.", "atoms_tried": 7, "largest_move_of_the_rest_Å": 0.2}, {"leaves_as": "PtI₂(g)", "its_unpaired_electrons_in_r²SCAN+rVV10": 2, "energy_eV": {"r²SCAN+rVV10": 3.74, "RPBE": 1.7, "rev-vdW-DF2": 3.42}, "methods_on_the_sign": "they agree", "bonds_cut": {"Pt–Pt": 1, "Pt–I": 4}, "net_bonds_gained_by_the_rest": {"Pt–I": 4}, "its_ligands": "It had 2 of its 2 ligands already.", "atoms_tried": 7, "largest_move_of_the_rest_Å": 1.65, "with_the_rest_in_its_lowest_known_form": {"about": "Another calculation reached a lower structure of the remaining atoms, by taking Pt off the surface with added I (4 in the cell). Getting there from this one may take several hops, which weren't calculated.", "energy_eV": {"r²SCAN+rVV10": 3.52, "RPBE": 1.58, "rev-vdW-DF2": 3.25}}}, {"leaves_as": "PtI₄(g)", "its_unpaired_electrons_in_r²SCAN+rVV10": 2, "energy_eV": {"r²SCAN+rVV10": 6.0, "RPBE": 2.51, "rev-vdW-DF2": 5.16}, "methods_on_the_sign": "they agree", "bonds_cut": {"Pt–Pt": 1, "Pt–I": 4}, "its_ligands": "It had 4 of its 4 ligands already.", "atoms_tried": 5, "largest_move_of_the_rest_Å": 0.13}], "from_the_starting_surface": [{"leaves_as": "Pt(g)", "its_unpaired_electrons_in_r²SCAN+rVV10": 2, "energy_eV": {"r²SCAN+rVV10": 7.4, "RPBE": 5.82, "rev-vdW-DF2": 7.03}, "methods_on_the_sign": "they agree", "bonds_cut": {"Pt–Pt": 9}, "atoms_tried": 1, "largest_move_of_the_rest_Å": 0.11, "doubts": ["Some of these results are doubtful; see the notes after them."], "notes_on_the_results": {"doubts": ["It's magnetic in r²SCAN+rVV10 (11.0 μB over all atoms) but hardly or not at all in RPBE, so that may be r²SCAN's known excess of magnetism."]}}]}, "the_modified_layer": {"about": "All in r²SCAN+rVV10, as means over each group. For the surface's own atoms, two numbers are the values before and after the modification. Bonds are judged by distance. A back bond joins two of the starting surface's atoms, other than H and terminal groups, and counts as broken once it's 25% longer or another atom has gone into it. ICOHP (more negative for a stronger covalent bond, and not a bond energy) and the bond order ICOBI come from our DFT code's own, still provisional projection, and compare only between bonds of the same elements. Bader's charges are left out where their basins are in doubt. Löwdin's depend on the projection, and show only trends.", "added_atoms": [{"atoms": "4 I, bonded to 2 Pt", "height_over_those_Å": 1.72, "Bader_charge_e": 0.06, "Löwdin_charge_e": 0.03, "I–Pt": {"length_Å": 2.618, "ICOHP_eV": -2.23, "ICOBI": 0.4}}, {"atoms": "1 I, bonded to 3 Pt, with at least one of those over 0.6 Å above it", "height_over_those_Å": 1.2, "Bader_charge_e": 0.22, "Löwdin_charge_e": 0.23, "I–Pt": {"length_Å": 2.621, "ICOHP_eV": -2.04, "ICOBI": 0.33}}, {"atoms": "1 I, bonded to 1 Pt", "height_over_those_Å": 1.79, "Bader_charge_e": -0.22, "Löwdin_charge_e": -0.26, "I–Pt": {"length_Å": 2.612, "ICOHP_eV": -2.47, "ICOBI": 0.5}}], "lowest_and_highest_added_atom_over_the_starting_top_Å": [2.09, 4.61], "mean_distance_to_the_nearest_like_added_atom_Å": {"I": 3.72}, "the_surface's_atoms": [{"atoms": "8 Pt, bonded to 1 I of the added atoms", "rise_Å": 0.0, "Bader_charge_e": [-0.05, -0.03], "change_of_Löwdin_charge_e": 0.07, "size_of_the_Hirshfeld_moment_μB": [0.18, 0], "back_bonds_an_atom": {"before": 9.0, "kept": 8.2, "broken": 0.8}, "kept_back_bonds": {"to": "Pt", "length_Å": [2.783, 2.773], "ICOHP_eV": [-1.08, -1.09], "ICOBI": [0.182, 0.172]}}, {"atoms": "1 lifted Pt, bonded to 4 I of the added atoms", "rise_Å": 2.83, "Bader_charge_e": [-0.06, -0.01], "change_of_Löwdin_charge_e": 0.18, "size_of_the_Hirshfeld_moment_μB": [0.18, 0], "back_bonds_an_atom": {"before": 9.0, "kept": 0.0, "broken": 9.0, "new": {"Pt": 1.0}}}], "broken_back_bonds_in_the_cell": 9, "the_cell's_net_and_summed_absolute_moments_μB": {"before": [14.55, 14.5]}}, "levels_eV": {"work_function_before_and_after": {"r²SCAN+rVV10": [5.79, 5.11], "RPBE": [5.5, 4.84], "rev-vdW-DF2": [5.93, 5.11]}, "its_change": {"r²SCAN+rVV10": -0.68, "RPBE": -0.66, "rev-vdW-DF2": -0.81}}, "other_structures": {"others_that_r²SCAN+rVV10_relaxed_to_within_0.01_to_0.2_eV_a_cell": 0, "some_with_other_sites_or_bonds (which needn't be the next lowest)": [{"r²SCAN+rVV10_energy_above_this_one_eV_a_cell": 0.3, "added_atoms": "3 I bonded to 1 Pt; 2 I bonded to 3 Pt, in an fcc hollow; 1 I bonded to 3 Pt, in an hcp hollow. Broken bonds of the surface's own: 0."}]}, "structure": {"about": "Relaxed in r²SCAN+rVV10, in Cartesian Å, and without its 36 deepest atoms.", "cell": [[9.615, 0.0, 0.0], [-4.807, 8.327, 0.0], [0.0, 0.0, 29.0]], "added": ["I 7.06 4.16 15.67", "I -0.67 1.54 13.78", "I -0.69 6.78 13.77", "I 5.05 6.10 13.20", "I 5.05 2.22 13.20", "I 1.88 4.16 13.15"], "others": ["Pt -0.65 4.16 13.87", "Pt -0.79 1.39 11.17", "Pt -0.79 6.93 11.17", "Pt -0.80 4.16 11.10", "Pt -3.17 5.54 11.03", "Pt 6.45 2.78 11.03", "Pt 6.42 0.01 11.02", "Pt -3.20 8.31 11.02", "Pt 3.98 1.33 11.00", "Pt 3.98 6.99 11.00", "Pt 1.61 2.71 10.98", "Pt 1.61 5.61 10.98", "Pt 5.56 4.16 8.83", "Pt 7.98 2.77 8.82", "Pt -1.63 5.55 8.82", "Pt 3.24 2.81 8.80", "Pt 3.24 5.51 8.80", "Pt 3.24 0.01 8.79", "Pt 3.24 8.32 8.79", "Pt 0.82 1.42 8.78", "Pt 0.82 6.91 8.78", "Pt 0.78 4.16 8.75", "Pt 5.62 1.38 8.73", "Pt -3.99 6.94 8.73"]}, "notes_on_the_results": {"doubts": ["Of the starting surface: It's magnetic in r²SCAN+rVV10 (14.5 μB over all atoms) but hardly or not at all in RPBE, so that may be r²SCAN's known excess of magnetism."]}, "run_times": ["r²SCAN+rVV10 relaxation of the starting surface in our DFT code, with other functionals' single points (60 atoms): 2,117 s on 16 vCPUs (AMD EPYC).", "r²SCAN+rVV10 relaxations of a gas in our DFT code, with other functionals' single points, 8 runs (1 to 5 atoms): 29 to 3,407 s each on 8 vCPUs (AMD EPYC).", "relaxations with the treatment undone, on the learned potential PET-MAD-S (1.6): 12 s on 32 vCPUs (AMD EPYC).", "r²SCAN+rVV10 relaxations of the surfaces that products leave behind, in our DFT code, with other functionals' single points, 3 runs (59 to 64 atoms): 1,170 to 3,131 s each on 32 vCPUs (AMD EPYC, AMD EPYC 9755).", "basin hopping on the learned potentials PET-MAD-XS and PET-MAD-S (1.6), 2 runs (66 atoms): 690 to 775 s each on 16 vCPUs (AMD EPYC, Intel Xeon).", "random changes to structures, with no calculation: 9 s on 4 vCPUs (AMD EPYC).", "relaxations with a learned potential, and not DFT, 4 runs (66 atoms): 1 to 12 s each on one shared H100.", "r²SCAN+rVV10 relaxations of a coverage's candidates in our DFT code, with other functionals' single points, 2 runs (66 atoms): 1,126 to 6,658 s each on 32 vCPUs (AMD EPYC)."]}